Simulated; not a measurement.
{"formula": "SrMn2C2", "space_group": "I4/mmm", "property": "optical response and colour of a metal", "method": {"name": "r²SCAN", "program": "dft", "known_error": "In our tests on 21 metals, its reflectance near 633 nm missed the measured one by 4 percentage points in the median, but by 19 to 28 in copper, TiN and AuAl₂, and in an earlier test by 38 in VN."}, "notes": ["The spectrum is that of independent particles, without local fields or spin–orbit coupling. The free electrons' damping isn't calculated, but taken as 0.1 eV. The transitions between bands are smeared by 0.1 eV, and their lifetimes, which would smooth peaks and dips, are left out.", "A reflectance is a flat surface's at normal incidence, and the colour is that of its mirror reflection in daylight. They and ε are means over polarisations. The film is free-standing and has that mean ε, and the sunlight is AM1.5G. The sphere is far smaller than the wavelength, and a value for a range is a mean over photon energy. The dip is the lowest clear local minimum from 390 to 750 nm, and its place is only rough.", "These are the figures of the magnetic order that is given, and can change much with that order. The plasma energy and colour can be far off if the moments are false.", "The lowest plasmon is taken as the first energy at which ε₁ rises through zero with an ε₂ under 2, or under 5 if that zero is sharp. The strongest peak of energy loss can lie far higher. Over 8 eV ε₁ often grazes zero, so the plasmon can be many eV wide, and another zero could have counted. Its energy hasn't been tested against measurement.", "The remaining notes are on the crystal's structure and ground state.", "r²SCAN can give a metal moments that are too large, or that the real one lacks, and can choose the wrong order."], "structure": {"cell": {"a": 3.473, "c": 11.144}, "sites": [["Sr", "2a", 0, 0, 0], ["Mn", "4d", 0, 0.5, 0.25], ["C", "4e", 0, 0, 0.337]], "relaxed_in": "r²SCAN", "starting_structure": "a calculated one from the Alexandria database"}, "values": {"unscreened_plasma_energy_of_free_electrons_eV": 3.42, "least_unscreened_plasma_energy_over_polarisations_eV": 1.12, "polarisation_of_plasmon_and_onset": "across c", "lowest_plasmon_eV": 8.18, "interband_onset_eV": null, "reflectance_percent": {"450 nm": 28, "550 nm": 38, "633 nm": 41, "650 nm": 41}, "permittivity_at_633_nm": {"ε1": 2.5, "ε2": 12}, "dip_in_reflectance": {"wavelength_nm": 410, "reflectance_percent": 27}, "interband_ε2": {"0.5 eV": 17, "0.75 eV": 13, "1 eV": 13, "1.25 eV": 14, "1.5 eV": 9.9, "2 eV": 11, "3 eV": 6.0, "5 eV": 8.0}, "colour_CIELAB": {"L*": 67, "a*": 3, "b*": 12, "C*": 12}, "sunlight_absorbed_by_an_opaque_piece_percent": 58, "daylight_through_a_10_nm_film_percent": 44, "width_of_hyperbolic_range_eV": 0.17, "absorption_of_a_small_sphere_in_water_um2_per_um3": {"400 to 700 nm": 18, "700 to 1350 nm": 9.2}, "mean_interband_ε2_from_800_to_2500_nm": 13}, "ground_state": {"method": "r²SCAN", "program": "dft", "energy_above_hull_meV_per_atom": 46, "magnetic_order": "antiferromagnetic"}, "notes_on_the_results": {"notes": ["The free electrons' plasma energy is 3.42 eV (4.1 across c and 1.1 along c). The plasmon is given for light polarised across c, where the crystal conducts best. That polarisation's ε₁ first rises through zero at 1.08 eV, but with an ε₂ of 11 that is too damped to count as a plasmon. The lowest zero that is sharp, or has little loss, is the plasmon at 8.18 eV.", "Up to 8 eV, the mean ε₂ of the transitions between bands has a local peak of 11 at 4.6 eV. For light polarised across c, the ε₂ of the transitions between bands is already over 1 at 0.3 eV, the lowest energy that is looked at, so no onset is given. A clear window, in which it stays under 1 just above the plasmon, is looked for only where the plasmon lies under 5 eV.", "At 633 nm, by axis, ε is 1.6 + 14i across c and 4.3 + 7.4i along c. Depending on the polarisation, it reflects 46% across c and 31% along c, a contrast of 15 points.", "Between 0.5 and 5 eV, a small sphere of it in water absorbs with its most prominent peak at 2.36 eV, where its cross-section for each volume is 23 μm² per μm³ and ε is 1.0 + 4.9i for the polarisation that absorbs most. By 5 eV that cross-section has risen further, to 41. The sphere's plasmon needs ε₁ near −3.5 and a small ε₂.", "From 0.60 eV to 0.77 eV the crystal is hyperbolic: ε₁ is negative for one polarisation and positive for another, and in both larger in size than ε₂. The loss matters least at 0.68 eV, where ε is −24 + 18i across c and 15 + 13i along c. Its lower end is set by the positive ε₁, and just beyond it ε is 12 + 12i along c. Its upper end is set by the positive ε₁, and just beyond it ε is 15 + 15i along c."]}, "run_times": {"this_property": ["r²SCAN single point with independent-particle optics (10 atoms, 600 k-points, 73 empty bands, spin-polarised): 31 min on 4 vCPUs (AMD EPYC)."]}}